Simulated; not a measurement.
{"formula": "Li4Ba2GeSi", "space_group": "Pmm2", "property": "orbital make-up of the electronic states", "method": {"name": "r²SCAN, with Löwdin's projections of the states", "program": "our DFT code", "known_error": "In our tests on 61 crystals, our DFT code and VASP agreed within 0.05 eV on a centre and 1 point on a share nine times in ten, but another choice of orbitals often changes a share by 10 to 60% of itself, and typically moves a centre by 0.1 eV, or by 0.3 for an early metal's d and 0.7 for a metal's p."}, "notes": ["Our DFT code projects the states on free atoms' orbitals, made orthogonal by Löwdin's method, and our own script averages over energy, so counts and shares are approximate.", "A shell's centre is the mean energy of the middle 80% of its filled states, over all its element's atoms, and its marks are the means around their 10% and 90% points. Its count includes its share of the bonds, so a formally empty shell has one too.", "Energies are from the Fermi level, and states are counted down to −17 eV. A shell may have gaps between its marks, so its centre is a mean and needn't be a level. Weight in a distant band can pull a mark far out, and the centre too.", "Densities of states are of both spins, and are converged to about 5%, except beside narrow peaks and in dips. Those at the Fermi level are averaged over about 0.1 eV, so beside a steep edge they take in its tail.", "The rest of the states lies in shells that aren't named, such as most elements' outer s, or in no orbital, as between the atoms. Most metals' empty p shells aren't projected on, so their neighbours' counts and shares take in part of that weight.", "The empty d shell of Ba is projected on for the shares, and not for the counts.", "The d shell of Ba is wide enough to take in part of the neighbours' states, so its weight at the Fermi level can be too high.", "These states are calculated without spin–orbit coupling, which would split Ba 5p."], "caution": "The crystal's structure or ground state is in some doubt; see the notes after the results.", "values": {"filled_shells": {"Ba 5p": {"electrons_per_atom": 6.0, "centre_eV": -14.24, "lower_mark_eV": -14.4, "upper_mark_eV": -14.1}, "Ge 4s": {"electrons_per_atom": 1.6, "centre_eV": -7.59, "lower_mark_eV": -7.7, "upper_mark_eV": -6.5}, "Ge 4p": {"electrons_per_atom": 4.4, "centre_eV": -1.31, "lower_mark_eV": -2.3, "upper_mark_eV": -0.7}, "Si 3p": {"electrons_per_atom": 4.3, "centre_eV": -1.33, "lower_mark_eV": -2.3, "upper_mark_eV": -0.7}}, "states_at_the_fermi_level_per_eV_per_atom": 0.079, "mean_states_per_eV_per_atom_in_ranges_from_the_fermi_level": {"−1.5 to 0 eV": 0.59, "−0.3 to 0 eV": 0.078, "0 to 0.3 eV": 0.063, "0 to 1.5 eV": 0.49}, "shares_at_the_fermi_level_percent": {"Ba 5d": 34, "Ge 4p": 25, "Si 3p": 24, "the rest": 16}, "states_at_the_fermi_level_per_eV_per_atom_of_its_element": {"Ba 5d": 0.11, "Ge 4s": 0.002, "Ge 4p": 0.16, "Si 3p": 0.15}}, "structure": {"cell": {"a": 4.678, "b": 6.729, "c": 6.327}, "sites": [["Li", "2g", 0, 0.1999, 0], ["Li", "2h", 0.5, 0.2989, 0.1768], ["Ba", "1a", 0, 0, 0.4946], ["Ba", "1d", 0.5, 0.5, 0.6838], ["Ge", "1b", 0, 0.5, 0.2826], ["Si", "1c", 0.5, 0, 0.8966]], "relaxed_in": "r²SCAN", "starting_structure": "a calculated one from the Open Quantum Materials Database"}, "ground_state": {"method": "r²SCAN", "program": "our DFT code", "energy_above_hull_meV_per_atom": 0, "magnetic_order": "none"}, "notes_on_the_results": {"notes": ["Within 1.5 eV of the Fermi level the density of states, per eV and atom and averaged over about 0.1 eV, is highest (1.18) at −0.90 eV. It stays above half of that from −1.63 to −0.63 eV, which reaches beyond those 1.5 eV. Within 1.5 eV of the Fermi level it is lowest (0.058) at +0.10 eV.", "The remaining notes are on the crystal's structure and ground state.", "The ground state's bands, in r²SCAN, touch or overlap only slightly, and that functional can close a real gap."]}, "run_times": {"this_property": ["Our DFT code, r²SCAN single point with density of states, 2 runs (8 atoms, 288 k-points, 1,540-point k-mesh for the density of states): 29 to 43 s each on 16 vCPUs (Intel Xeon).", "Of these, the runs added for the analysis of the shells (methods run: r²SCAN) used 11 vCPU-minutes.", "Of these, the runs added for the analysis of the Fermi level (methods run: r²SCAN) used 7.7 vCPU-minutes.", "A calculation may also rest on runs that weren't added for it."]}}